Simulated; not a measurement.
{"formula": "SrZn(AsO4)(OH)", "space_group": "P2_12_12_1", "property": "effective masses", "method": {"name": "r²SCAN without spin–orbit coupling or phonons, as the bare bands' conductivity masses, averaged over each edge's carriers at 300 K", "program": "The DFT code and BoltzTraP2 26.3.1", "known_error": "In our tests against HSE06 with spin–orbit coupling, r²SCAN's mean masses were 8% off for the electrons of 12 semiconductors and 13% off for the holes of nine, which were mostly too light."}, "notes": ["A carrier's mass is the harmonic mean over directions.", "The distance to the next band is the least at one k-point, among the states within 0.1 eV of the edge.", "The remaining notes are on the crystal's structure and ground state.", "The gap in r²SCAN is typically 20 to 30% too narrow, by our tests."], "values": {"electron_mass_mₑ": 0.41, "electron_masses_by_direction_mₑ": {"along a": 0.39, "along b": 0.42, "along c": 0.43}, "electron_density_of_states_mass_mₑ": 0.41, "effective_density_of_conduction_states_at_300_K_per_cm3": 6.6e+18, "conduction_bottom_at": "Γ", "distance_to_the_next_conduction_band_eV": 1.4, "hole_mass_mₑ": 2.3, "hole_masses_by_direction_mₑ": {"along a": 0.97, "along c": 6.4, "along b": 9.2}, "hole_density_of_states_mass_mₑ": 3.5, "effective_density_of_valence_states_at_300_K_per_cm3": 1.6e+20, "valence_top_at": "Γ", "distance_to_the_next_valence_band_eV": 0.0}, "structure": {"cell": {"a": 6.035, "b": 7.656, "c": 9.276}, "sites": [["Sr", "4a", 0.0278, 0.1341, 0.1687], ["Zn", "4a", 0.2345, 0.268, 0.5094], ["H", "4a", 0.0144, 0.0031, 0.4917], ["As", "4a", 0.0136, 0.6217, 0.6841], ["O", "4a", 0.005, 0.1115, 0.4365], ["O", "4a", 0.0096, 0.9462, 0.9293], ["O", "4a", 0.0671, 0.7917, 0.5728], ["O", "4a", 0.2288, 0.1457, 0.725], ["O", "4a", 0.2392, 0.6078, 0.7931]], "relaxed_in": "r²SCAN", "starting_structure": "a calculated one from the Materials Project"}, "ground_state": {"method": "r²SCAN", "program": "dft", "energy_above_hull_meV_per_atom": 0, "magnetic_order": "none"}, "run_times": {"this_property": ["r²SCAN single point with band energies, 6 runs (36 atoms, 24 k-points): from 23 s (bands at 29 k-points) to 98 s (bands at 320 k-points) on 16 vCPUs (AMD EPYC), summing to 6.2 min.", "BoltzTraP2, band interpolation and Boltzmann transport (36 atoms, 5 bands, 394 irreducible k-points): 8 s on 4 vCPUs (AMD EPYC).", "Together these used 1.7 vCPU-hours."]}}